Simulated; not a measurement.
{"formula": "LaYCu2GeSi", "space_group": "P3m1", "property": "optical response and colour of a metal", "method": {"name": "r²SCAN", "program": "dft", "known_error": "In our tests on 21 metals, its reflectance near 633 nm missed the measured one by 4 percentage points in the median, but by 19 to 28 in copper, TiN and AuAl₂, and in an earlier test by 38 in VN."}, "notes": ["The spectrum is that of independent particles, without local fields or spin–orbit coupling. The free electrons' damping isn't calculated, but taken as 0.1 eV. The transitions between bands are smeared by 0.1 eV, and their lifetimes, which would smooth peaks and dips, are left out.", "A reflectance is a flat surface's at normal incidence, and the colour is that of its mirror reflection in daylight. They and ε are means over polarisations. The film is free-standing and has that mean ε, and the sunlight is AM1.5G. The sphere is far smaller than the wavelength, and a value for a range is a mean over photon energy. The dip is the lowest clear local minimum from 390 to 750 nm, and its place is only rough.", "r²SCAN puts the filled d bands of Cu too high, so any transitions from them begin too low, in a true metal by some tenths of an eV. r²SCAN misplaces the f levels of La, so the transitions from or to them are unreliable.", "The lowest plasmon is taken as the first energy at which ε₁ rises through zero with an ε₂ under 2, or under 5 if that zero is sharp. The strongest peak of energy loss can lie far higher. Over 8 eV ε₁ often grazes zero, so the plasmon can be many eV wide, and another zero could have counted. Its energy hasn't been tested against measurement."], "values": {"unscreened_plasma_energy_of_free_electrons_eV": 2.47, "least_unscreened_plasma_energy_over_polarisations_eV": 1.65, "polarisation_of_plasmon_and_onset": "across c", "lowest_plasmon_eV": 14.09, "interband_onset_eV": null, "reflectance_percent": {"450 nm": 35, "550 nm": 41, "633 nm": 53, "650 nm": 55}, "permittivity_at_633_nm": {"ε1": -3.5, "ε2": 14}, "dip_in_reflectance": {"wavelength_nm": 450, "reflectance_percent": 35}, "interband_ε2": {"0.5 eV": 14, "0.75 eV": 18, "1 eV": 36, "1.25 eV": 29, "1.5 eV": 27, "2 eV": 13, "3 eV": 11, "5 eV": 9.2}, "plasmonic_quality_−ε1/ε2_at_633_nm": 0.25, "colour_CIELAB": {"L*": 71, "a*": 6, "b*": 8, "C*": 10}, "sunlight_absorbed_by_an_opaque_piece_percent": 50, "daylight_through_a_10_nm_film_percent": 39, "width_of_hyperbolic_range_eV": 0.0, "absorption_of_a_small_sphere_in_water_um2_per_um3": {"400 to 700 nm": 18, "700 to 1350 nm": 4.7}, "mean_interband_ε2_from_800_to_2500_nm": 26}, "structure": {"cell": {"a": 4.206, "c": 7.928}, "sites": [["La", "1a", 0, 0, 0], ["Y", "1a", 0, 0, 0.4971], ["Cu", "1b", "1/3", "2/3", 0.2694], ["Cu", "1c", "2/3", "1/3", 0.7252], ["Ge", "1b", "1/3", "2/3", 0.7343], ["Si", "1c", "2/3", "1/3", 0.2626]], "relaxed_in": "r²SCAN", "starting_structure": "a calculated one from the Open Quantum Materials Database"}, "ground_state": {"method": "r²SCAN", "program": "dft", "energy_above_hull_meV_per_atom": 7, "magnetic_order": "none"}, "notes_on_the_results": {"notes": ["The free electrons' plasma energy is 2.47 eV (2.8 across c and 1.7 along c). The plasmon is given for light polarised across c, where the crystal conducts best. That polarisation's ε₁ first rises through zero at 0.54 eV, but with an ε₂ of 13 that is too damped to count as a plasmon. The lowest zero that is sharp, or has little loss, is the plasmon at 14.09 eV.", "Up to 8 eV, the mean ε₂ of the transitions between bands has local peaks of 35 at 1.0 eV and 12 at 3.6 eV. For light polarised across c, the ε₂ of the transitions between bands is already over 1 at 0.3 eV, the lowest energy that is looked at, so no onset is given. A clear window, in which it stays under 1 just above the plasmon, is looked for only where the plasmon lies under 5 eV.", "At 633 nm, depending on the polarisation, it reflects 51% across c and 58% along c, a contrast of 8 points by the unrounded values.", "The absorption of a small sphere of it in water has no strong, clear peak between 0.5 and 5 eV, but rises to 50 μm² per μm³ by 5 eV. The sphere's plasmon needs ε₁ near −3.5 and a small ε₂.", "From 4.61 eV to 5.49 eV, ε₁ is negative for one polarisation and positive for another, and that is the widest of several such stretches. But to count as hyperbolic it has to be larger in size than ε₂ in both, and no such range is 0.05 eV wide. Within that stretch it comes nearest at 5.03 eV, where ε is 0.81 + 9.5i across c and −0.72 + 8.6i along c."]}, "run_times": {"this_property": ["r²SCAN single point with independent-particle optics (6 atoms, 576 k-points, 93 bands, k·p interpolation between the k-points): 73 s on 4 vCPUs (AMD EPYC)."]}}